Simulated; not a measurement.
{"formula": "Ti5Nb2Mo2", "space_group": "C2/m", "property": "optical response and colour of a metal", "method": {"name": "r²SCAN", "program": "dft", "known_error": "In our tests on 21 metals, its reflectance near 633 nm missed the measured one by 4 percentage points in the median, but by 19 to 28 in copper, TiN and AuAl₂, and in an earlier test by 38 in VN."}, "notes": ["The spectrum is that of independent particles, without local fields or spin–orbit coupling. The free electrons' damping isn't calculated, but taken as 0.1 eV. The transitions between bands are smeared by 0.1 eV, and their lifetimes, which would smooth peaks and dips, are left out.", "A reflectance is a flat surface's at normal incidence, and the colour is that of its mirror reflection in daylight. They and ε are means over polarisations. The film is free-standing and has that mean ε, and the sunlight is AM1.5G. The sphere is far smaller than the wavelength, and a value for a range is a mean over photon energy.", "The lowest plasmon is taken as the first energy at which ε₁ rises through zero with an ε₂ under 2, or under 5 if that zero is sharp. The strongest peak of energy loss can lie far higher. Over 8 eV ε₁ often grazes zero, so the plasmon can be many eV wide, and another zero could have counted. Its energy hasn't been tested against measurement."], "structure": {"cell": {"a": 9.714, "b": 4.535, "c": 7.032, "beta": 102.16}, "sites": [["Ti", "2a", 0, 0, 0], ["Ti", "4i", 0.1221, 0, 0.655], ["Ti", "4i", 0.4288, 0, 0.6616], ["Nb", "4i", 0.3286, 0, 0.0199], ["Mo", "4i", 0.2211, 0, 0.3288]], "relaxed_in": "r²SCAN", "starting_structure": "a calculated one from the Alexandria database"}, "values": {"unscreened_plasma_energy_of_free_electrons_eV": 3.23, "least_unscreened_plasma_energy_over_polarisations_eV": 3.0, "polarisation_of_plasmon_and_onset": "in the direction in which the crystal conducts best", "lowest_plasmon_eV": 10.26, "interband_onset_eV": null, "reflectance_percent": {"450 nm": 54, "550 nm": 55, "633 nm": 59, "650 nm": 60}, "permittivity_at_633_nm": {"ε1": -3.6, "ε2": 23}, "interband_ε2": {"0.5 eV": 134, "0.75 eV": 73, "1 eV": 48, "1.25 eV": 35, "1.5 eV": 31, "2 eV": 22, "3 eV": 19, "5 eV": 12}, "plasmonic_quality_−ε1/ε2_at_633_nm": 0.16, "colour_CIELAB": {"L*": 79, "a*": 2, "b*": 2, "C*": 3}, "sunlight_absorbed_by_an_opaque_piece_percent": 36, "daylight_through_a_10_nm_film_percent": 21, "width_of_hyperbolic_range_eV": 0.0, "absorption_of_a_small_sphere_in_water_um2_per_um3": {"400 to 700 nm": 12, "700 to 1350 nm": 4.1}, "mean_interband_ε2_from_800_to_2500_nm": 57}, "ground_state": {"method": "r²SCAN", "program": "dft", "energy_above_hull_meV_per_atom": 25, "magnetic_order": "none"}, "notes_on_the_results": {"notes": ["The free electrons' plasma energy is 3.23 eV (3.6 at 13° from c, 3.1 along b and 3.0 at 25° from a). The plasmon is given for light polarised in the direction in which the crystal conducts best. That polarisation's ε₁ first rises through zero at 2.83 eV, but with an ε₂ of 19 that is too damped to count as a plasmon. The lowest zero that is sharp, or has little loss, is the plasmon at 10.26 eV.", "For light polarised in the direction in which the crystal conducts best, the ε₂ of the transitions between bands is already over 1 at 0.3 eV, the lowest energy that is looked at, so no onset is given. A clear window, in which it stays under 1 just above the plasmon, is looked for only where the plasmon lies under 5 eV.", "At 633 nm, depending on the polarisation, the reflectance runs from 57 to 60%, a contrast of 3 points.", "The absorption of a small sphere of it in water has no strong, clear peak between 0.5 and 5 eV, but rises to 38 μm² per μm³ by 5 eV. The sphere's plasmon needs ε₁ near −3.5 and a small ε₂.", "From 2.14 eV to 3.79 eV, ε₁ is negative for one polarisation and positive for another. But to count as hyperbolic it has to be larger in size than ε₂ in both, and no such range is 0.05 eV wide. Within that stretch it comes nearest at 2.26 eV, where ε is −1.3 + 22i at 17° from a and 1.4 + 21i along b."]}, "run_times": {"this_property": ["r²SCAN single point with independent-particle optics (9 atoms, 432 k-points, 216-point k-mesh for the optics, 149 bands, k·p interpolation between the k-points): 2.4 min on 4 vCPUs (AMD EPYC)."]}}